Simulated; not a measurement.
{"formula": "WRu3", "space_group": "P-6m2", "property": "phonon-limited electrical resistivity", "method": {"name": "Harmonic phonons and their coupling to the electrons by linear response in PBEsol, with spin–orbit coupling, and then the Boltzmann equation, whose result our own script scales to the converged plasma energy", "program": "dft", "known_error": "In our tests on 16 heavy metals it gave 0.6 to 1.3 times the measured resistivities, and typically 0.85 times."}, "notes": ["The resistivity is the ordered model's. Scattering by disorder is left out, and can far outweigh the phonons', so the disordered alloy's may be many times higher.", "The mesh of phonons stands for a supercell 14 Å wide. The electrons' smearing of 0.4 eV, with which the phonons were calculated, can hide a weak charge-density wave.", "The resistivity that is given without an axis is the inverse of the conductivity's mean over directions, the mean free path is a mean too, and the plasma energy a root mean square.", "In our tests on 19 superconductors, which were without spin–orbit coupling, λ in PBEsol missed the value inferred from experiment by a factor of 1.4 on average.", "It's in PBEsol since the DFT code's linear response in r²SCAN doesn't take spin–orbit coupling."], "caution": "Some of these results are doubtful; see the notes after them.", "values": {"resistivity_300K_microohm_cm": 17, "resistivity_by_axis_300K_microohm_cm": {"a": 16, "c": 21}, "resistivity_rise_300K_percent_per_K": 0.37, "resistivity_77K_microohm_cm": 2.3, "resistivity_of_8nm_wire_along_best_of_three_axes_300K_microohm_cm": 22, "current_weighted_mean_free_path_300K_nm": 4.2, "drude_lifetime_300K_fs": 6.1, "electronic_thermal_conductivity_by_wiedemann_franz_300K_W_per_m_K": 42, "plasma_energy_eV": 6.8, "plasma_energy_by_axis_eV": {"a": 7.0, "c": 6.3}, "root_mean_square_fermi_speed_1e6_m_per_s": 0.48, "states_of_both_spins_at_fermi_level_per_eV_per_atom": 1.06, "electron_phonon_coupling_lambda": 0.74, "transport_electron_phonon_coupling": 0.74, "phonon_energy_below_which_half_of_the_transport_coupling_lies_meV": 20, "phonon_energy_below_which_half_of_the_resistivity_at_77K_lies_meV": 18}, "structure": {"cell": {"a": 2.737, "c": 8.707}, "sites": [["W", "1a", 0, 0, 0], ["Ru", "1b", 0, 0, 0.5], ["Ru", "2h", "1/3", "2/3", 0.2563]], "relaxed_in": "r²SCAN", "starting_structure": "an ordered model of a disordered alloy, made by putting other elements into a structure from the Materials Project or the Crystallography Open Database and relaxing it with the learned potential PET-OMat"}, "ground_state": {"method": "r²SCAN", "program": "dft", "energy_above_hull_meV_per_atom": 131, "magnetic_order": "none"}, "notes_on_the_results": {"notes": ["The values aren't for the structure given, but for the one to which it relaxes again in PBEsol without spin–orbit coupling, where its volume is 1.2% smaller.", "The density of states is averaged over much less than 0.1 eV, and a mean over that range differs from it.", "In μΩ cm, the resistivity is 1207 times the transport coupling, λ_tr, over the square of the plasma energy in eV, times 0.95 for how fully 300 K excites the phonons, and times 0.95 for the rest: the current favours the states that scatter least, and the bands change within kT of the Fermi level. The rise with temperature and the value at 77 K are by Ziman's formula, which at 77 K lay 10 to 80% above the full Boltzmann equation in our tests.", "The wire is a square one along a, the best of three directions at right angles, whose walls scatter every electron diffusely. Wires in other directions may differ: in our two tests on cubic metals, they gave up to 7% more in NiAl, and about twice as much in ReO₃.", "The mean free path isn't scaled to the converged plasma energy, and its convergence with the mesh for the Fermi surface wasn't checked. With an eighth of the points on the mesh for the Fermi surface, the resistivity comes out 3% lower, and changes by up to 5% along single directions, and the wire's differs by 1%. That is usually mostly the coarser mesh's own error, and no error bar. The full mesh's density of states is within 3% of the converged one. The phonons' own mesh wasn't refined. The phonons were calculated directly at only some of the wavevectors that would double the primitive cell, so an instability there could be missed. They are only interpolated at q = (0.5, 0, 0) and q = (0.5, 0, 0.5) in the reciprocal axes of the cell that is given.", "The remaining notes are on the crystal's structure and ground state.", "The crystal lies 131 meV per atom above another structure of this formula, one from the Materials Project in space group P6_3/mmc."]}, "run_times": {"this_property": ["PBEsol single point (4 atoms, 243 k-points): 4 s on 4 vCPUs (AMD EPYC).", "PBEsol relaxation, 2 runs (4 atoms): 10 s (980 k-points, 7 steps) and 30 s (4,608 k-points, 5 steps) on 4 vCPUs (AMD EPYC).", "PBEsol+SOC DFPT electron–phonon coupling with its ground state, Boltzmann resistivity and Eliashberg equations (4 atoms, 400 k-points, 50-point q-mesh, 10,800-point fine k- and q-mesh): 1.8 h on 60 vCPUs (Intel Xeon).", "Together these used 108 vCPU-hours."]}}